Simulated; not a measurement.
{"formula": "K3CmF8", "space_group": "I4/mmm", "property": "magnetic ordering temperature, exchange couplings and magnons", "method": {"name": "r²SCAN fit to collinear orders' energies, with a classical Monte Carlo", "program": "The DFT code and UppASD 6.0.2", "known_error": "Our tests had too few crystals with such spins to give its error."}, "notes": ["These values belong to the calculated collinear order, which may well not be the real one, and another order would have others.", "The couplings are from the energies of collinear orders, with the relaxed crystal held. 6 runs were made, in cells of up to 24 atoms. The k-meshes have 48 to 75 points. The order's distortion, which is averaged out of the structure, is left out of these runs too. It lowers the calculated order, so the model can understate that order's stability and its ordering temperature.", "The Curie–Weiss temperature is much rougher than an ordering temperature, and can have the wrong sign where couplings compete.", "With the same couplings, quantum spins S would have mean-field and Curie–Weiss temperatures (S + 1)/S times as large as these classical ones.", "The remaining notes are on the crystal's structure and ground state.", "Nearly all the compounds of Cm from which the hull is built are copies of like elements' compounds, so a missing competing phase is likelier than usual.", "A partly filled 5f shell has several states in r²SCAN, and a calculation can end in one that is up to 0.1 eV per atom above the lowest, with another gap and another ranking of the magnetic orders.", "The ground state's moments on curium are the spins alone, without the orbital moments that spin–orbit coupling brings. The real moments on curium, and their order, may be quite different, or they may vanish.", "r²SCAN puts the filled 5f levels of curium too high and the empty ones too low, so the real gap may be much wider than r²SCAN's, as it was by 1.5 to 2 eV in our tests of three dioxides.", "r²SCAN can choose the wrong magnetic order, or give one to a crystal that really has none."], "caution": "Some of these results are doubtful; see the notes after them.", "values": {"curie_temperature_K": null}, "structure": {"cell": {"a": 5.884, "c": 11.757}, "sites": [["K", "2a", 0, 0, 0], ["K", "4d", 0, 0.5, 0.25], ["Cm", "2b", 0, 0, 0.5], ["F", "16m", 0.2146, 0.2146, 0.391]], "relaxed_in": "r²SCAN", "starting_structure": "a guess, made by putting other elements into another crystal's structure, with its cell estimated from like compounds, by learned potentials and a fit to DFT's volumes"}, "ground_state": {"method": "r²SCAN", "program": "dft", "energy_above_hull_meV_per_atom": 8, "magnetic_order": "ferromagnetic", "kind_of_order_is_decided_in_this_method": false}, "notes_on_the_results": {"notes": ["Because of the f moments of Cm, none of the figures below is given as a value.", "They are fitted to E = −Σ J e·e over pairs of unit vectors, so a positive J favours parallel spins. There are 3 couplings, out to 8.3 Å, which take in those of longer bonds. They have as many terms as there are energies, so nothing tests the fit. The spins are Cm 5.0 μB, by the orders' net moments. Spin–orbit coupling is left out, and the functional describes the f moments of Cm badly, so what follows may be far from the truth. One of the orders lies 0.21 meV per spin below the calculated order.", "The chief couplings in meV, each with the first atom's number of such neighbours: Cm–Cm +1.62 (4 at 5.88 Å), +0.16 (8 at 7.20 Å), −1.03 (4 at 8.32 Å).", "All of one atom's couplings add up to: Cm +3.68 meV.", "Cooled in UppASD, the model ends in a spiral with a period of about 15 Å, 0.34 meV per spin below this order. That gain is 15.4% of the cooled state's energy. In that state the Cm–Cm pairs at 5.88 Å that are parallel in this order have a mean cosine of +0.12, and the Cm–Cm pairs at 8.32 Å that are parallel in this order have a mean cosine of −0.75.", "In a classical Monte Carlo (UppASD) the cooled state orders at 6.3 K, against 17 K in mean field. That state isn't the collinear order that was calculated. The Curie–Weiss temperature is +14 K for these classical spins.", "The remaining notes are on the crystal's structure and ground state.", "The magnetic order is undecided, since the lowest states are too close to rank with confidence.", "A distortion to a lower symmetry strains the crystal by up to 0.5% and shifts atoms by up to 0.03 Å, which is averaged out in the structure that is given."]}, "run_times": {"this_property": ["r²SCAN single point, 6 runs (24 atoms, spin-polarised): from 22 s (48 k-points) to 1.7 min (64 k-points) on 16 vCPUs (Intel Xeon), summing to 4.9 min.", "UppASD, classical Heisenberg Monte Carlo temperature scan with the model's ground state (1 spin and 8 couplings per cell, supercells of some thousands of spins): 36 s on 16 vCPUs (AMD EPYC).", "Together these used 88 vCPU-minutes."]}}